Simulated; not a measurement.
{"property": "hyperfine couplings of a paramagnetic defect, as ESR and ENDOR would see them", "host": "θ-Al₂O₃", "formula": "Al2O3", "defect": "N on a site of O next to a vacancy of O", "symbol": "N_O–v_O", "charge": 0, "spin_S": "1/2", "lies_on": "site 1 of O's 3 kinds (3 Al at a mean 1.83 Å in the crystal) and site 2 of O's 3 kinds (4 Al at a mean 1.93 Å in the crystal)", "method": "Every coupling is calculated by DFT, and not measured, in the plane-wave PAW program VASP 6.6.1 (a patched build), with the tensors as in Szász, Hornos, Marsman and Gali (Phys. Rev. B 88, 075202). Each is under its method's name: the screened hybrid HSE06; DD-PBE0, an unscreened hybrid with a share of 1/ε∞ = 0.332 of exact exchange (with ε∞ from r²SCAN in our DFT code); the meta-GGA r²SCAN; or the GGA PBEsol. With less exact exchange a trapped carrier tends to spread further. The cell has 190 sites, on r²SCAN's lattice from our DFT code, with the Γ point alone, a cutoff of 400 eV and the PAW files Al_GW, N and O. The starting structure and the spin came from an earlier search over sites, shapes and spins, in r²SCAN and HSE06 in our DFT code. HSE06 relaxed it at that spin, aiming at forces under 0.05 eV/Å. Each method was then made self-consistent at that one structure and spin, from HSE06's orbitals. The contact term includes VASP's perturbative term for the core's polarisation at N and O, which VASP finds with a GGA's potential in every method. It leaves out the frozen core's polarisation at Al. The calculation is scalar-relativistic, with no spin–orbit coupling, and so has no g shift and no orbital term. It has no vibrations either. Nuclear spins, moments and abundances are from EasySpin's table, after Stone (IAEA INDC(NDS)-0658 and 0650).", "lab_check": "For nuclei other than transition-metal guests' own, the method passed its check against 73 measured couplings of 45 centres: HSE06's median error in a coupling's size was 7%, with 65 within 30%. DD-PBE0's was 7%, r²SCAN's 10% and PBEsol's 19%. HSE06's median error in 16 measured quadrupole couplings' sizes was 8%, and 58 of 71 centres had the point group of their source's model. Signs weren't checked, and many of the measured values were read from abstracts or from others' tables. Another 8 measured centres have no finished calculation.", "known_error": "In tests in HSE06 on a few centres, the largest coupling of the atom with the most spin changed by up to 7% in a cell twice as large (5 centres, in SiC, AlN, Si₃N₄ and HfO₂), by up to 3% with a higher cutoff and finer grids (9 centres), and by under 1% when relaxed further (10). In the first two of those tests, weaker couplings changed by up to 11% and 6%. All of those were at the Γ point. For five more centres in smaller cells of InGaZnO₄, In₂O₃ and ZnO, three of them at a mean-value point, the higher cutoff and finer grids changed none by over 4%. In narrower gaps the spin reaches further, and the errors are larger: for Se⁺ in Si, in PBEsol, 512 sites on a mesh changed the nearest Si's coupling by about 20%, and a weaker one by over a factor of two. Each PAW file was tested on a few small radicals or free ions, against all-electron X2C in PySCF in the same functional, with the coupling's operator by our own code. Each isotope below has VASP's error in a for the worst test with s-like spin, and for the worst with pure p or d spin, whose a comes from polarisation alone, where there was such a test. Those errors are percentages of the all-electron HSE06 value, and a positive one lies on the side away from zero. With p or d spin, much of r²SCAN's and PBEsol's difference from HSE06 in a is this error in the core's treatment, so b and the atoms' spins compare the functionals more fairly. The field gradients weren't tested in that way. Quadrupole couplings of B, Zn, Ga, Ge and In may be somewhat off. Searching 61 defects again, with three times the random moves, found a lower state at 7 of their 183 stable charges (4%).", "definitions": "Couplings are for H = S·A·I, with the state's whole spin S, and include the sign of the isotope's magnetic moment. The isotropic part a is the contact term. The axial part b is half of the dipolar principal value of largest size, so an axial tensor has a + 2b along its axis and a − b across it. At g = 2, 28.0 MHz splits a line by 1 mT. Vzz is the electric field gradient's principal value of largest size, and η is |Vxx − Vyy|/|Vzz|. In the methods other than HSE06, b and Vzz are from the principal values whose axes lie nearest to HSE06's. An atom's spin is the net spin, in electrons, of all the space that is nearer to it than to any other atom, so a vacancy's is shared among its neighbours. The parts by angular momentum are those within its PAW sphere, which misses much of a diffuse orbital and can take in some of a neighbour's. Places are in Å from the defect's middle. They and the axes are in the Cartesian frame of the primitive cell below. A small v is a vacancy.", "notes": ["In the search this charge was never the lowest, at any Fermi level in the gap, so it would be seen only out of equilibrium, as after light or irradiation.", "The quadrupole coupling of Al may be somewhat too small, through its PAW file."], "structure_in_HSE06": {"in_words": "One N lies on a 4-fold site of O, with 4 Al at 1.83 to 1.92 Å. A 3-fold site of O is empty, 2.42 Å from the N.", "atoms_as_element_x_y_z_spin": ["N 0.23 0.00 -1.19 0.04", "Al 0.16 0.00 2.94 0.48", "Al 1.51 0.00 -2.50 0.01", "Al 0.14 1.56 -0.12 0.09", "Al 0.14 -1.56 -0.12 0.09", "Al -1.55 0.00 -1.91 0.00", "O -1.76 1.51 -0.54 0.01", "O -1.76 -1.51 -0.54 0.01"]}, "spin_on_all_atoms_by_element": {"HSE06": {"Al": 0.69, "N": 0.04, "O": 0.27}, "DD-PBE0": {"Al": 0.69, "N": 0.04, "O": 0.27}, "r²SCAN": {"Al": 0.68, "N": 0.04, "O": 0.28}, "PBEsol": {"Al": 0.67, "N": 0.04, "O": 0.29}}, "isotopes": {"¹⁴N": {"I": "1", "γ/2π_MHz/T": 3.078, "Q_barn": 0.02044, "natural_abundance_percent": 99.632, "tests_on_radicals": {"with s-like spin": {"all_electron_a_in_HSE06_MHz": 127, "VASP's_error_percent": {"HSE06": 2, "r²SCAN": 13, "PBEsol": 5}}, "with pure p spin": {"all_electron_a_in_HSE06_MHz": 26.2, "VASP's_error_percent": {"HSE06": 6, "r²SCAN": 67, "PBEsol": 22}}, "VASP's_error_in_b_in_HSE06_percent": 3}}, "²⁷Al": {"I": "5/2", "γ/2π_MHz/T": 11.103, "Q_barn": 0.1466, "natural_abundance_percent": 100.0, "tests_on_radicals": {"with s-like spin": {"all_electron_a_in_HSE06_MHz": 640, "VASP's_error_percent": {"HSE06": -1, "r²SCAN": -5, "PBEsol": 0}}, "with pure p spin": {"all_electron_a_in_HSE06_MHz": -118, "VASP's_error_percent": {"HSE06": 4, "r²SCAN": 11, "PBEsol": -4}}, "VASP's_error_in_b_in_HSE06_percent": 0}}, "¹⁷O": {"I": "5/2", "γ/2π_MHz/T": -5.774, "Q_barn": -0.0256, "natural_abundance_percent": 0.038, "tests_on_radicals": {"with s-like spin": {"all_electron_a_in_HSE06_MHz": -275, "VASP's_error_percent": {"HSE06": 3, "r²SCAN": 15, "PBEsol": 6}}, "with pure p spin": {"all_electron_a_in_HSE06_MHz": -58.8, "VASP's_error_percent": {"HSE06": 5, "r²SCAN": 69, "PBEsol": 19}}, "VASP's_error_in_b_in_HSE06_percent": 2}}}, "about_the_shells": "No symmetry was imposed on the runs. The approximate point group has those of the crystal's operations that keep the nearby atoms within 0.07 Å (0.2 Å in a flexible network, if its bonds match), and the main spins and their couplings within 15%, in HSE06 or on a mesh if one was run. Spins and tensors are averaged over it, since the supercell and its k-point often have less symmetry than the defect. Where they split like nuclei by more than that, the group found is too low. A shell is the nuclei of one element that lie about as far from the defect's middle and whose principal values match within about 5% of the largest, by symmetry or by chance. Its values are their mean, and its place, neighbours and axis are those of one of them. Only the defect's own atoms, those with the most spin and the most strongly coupled are given, and none that lies nearly as close to the defect's image in the next cell. The values are for one frozen structure, whose spin can be gathered on fewer atoms than ESR finds. A real centre that hops or tunnels between like distortions shows their average, and one on another of the host's sites may differ.", "approximate_point_group": "Cs", "shells": [{"nucleus": "¹⁴N", "count": 1, "role": "the defect's own", "place_Å": "0.23 0.00 -1.19", "from_the_nearest_atom_with_the_most_spin_Å": 4.12, "neighbours": "4 Al at 1.83 to 1.92 Å", "spin_on_each_atom": {"HSE06": 0.039, "DD-PBE0": 0.039, "r²SCAN": 0.043, "PBEsol": 0.041}, "spin_in_its_sphere_in_HSE06": {"s": 0.004, "p": 0.025}, "isotropic_a_MHz": {"HSE06": 10.5, "DD-PBE0": 10.6, "r²SCAN": 11.9, "PBEsol": 10.2}, "core's_part_of_a_in_HSE06_MHz": -1.69, "axial_b_MHz": {"HSE06": 1.99, "DD-PBE0": 2.0, "r²SCAN": 2.29, "PBEsol": 1.98}, "principal_values_in_HSE06_MHz": [14.4, 8.49, 8.48], "axis_of_b_in_HSE06": "-0.02 0.00 1.00", "quadrupole_coupling_eQVzz/h_MHz": {"HSE06": 1.2, "DD-PBE0": 1.2, "r²SCAN": 1.28, "PBEsol": 1.17}, "η_in_HSE06": 0.63}, {"nucleus": "²⁷Al", "count": 1, "role": "the one with the most spin in HSE06", "place_Å": "0.16 0.00 2.94", "neighbours": "3 O at 1.75 to 1.78 Å", "spin_on_each_atom": {"HSE06": 0.479, "DD-PBE0": 0.483, "r²SCAN": 0.477, "PBEsol": 0.448}, "spin_in_its_sphere_in_HSE06": {"s": 0.065, "p": 0.079, "d": 0.011}, "isotropic_a_MHz": {"HSE06": 593, "DD-PBE0": 595, "r²SCAN": 607, "PBEsol": 581}, "axial_b_MHz": {"HSE06": 32.9, "DD-PBE0": 33.2, "r²SCAN": 32.7, "PBEsol": 30.5}, "principal_values_in_HSE06_MHz": [659, 560, 560], "axis_of_b_in_HSE06": "0.38 0.00 0.93", "quadrupole_coupling_eQVzz/h_MHz": {"HSE06": 6.97, "DD-PBE0": 6.91, "r²SCAN": 6.07, "PBEsol": 7.46}, "η_in_HSE06": 0.68}, {"nucleus": "¹⁷O", "count": 2, "place_Å": "1.11 -1.45 3.17", "from_the_nearest_atom_with_the_most_spin_Å": 1.75, "neighbours": "3 Al at 1.75 to 1.88 Å", "spin_on_each_atom": {"HSE06": 0.04, "DD-PBE0": 0.04, "r²SCAN": 0.04, "PBEsol": 0.041}, "spin_in_its_sphere_in_HSE06": {"s": 0.004, "p": 0.028}, "isotropic_a_MHz": {"HSE06": -33.1, "DD-PBE0": -33.7, "r²SCAN": -34.4, "PBEsol": -31.6}, "core's_part_of_a_in_HSE06_MHz": 4.42, "axial_b_MHz": {"HSE06": -6.3, "DD-PBE0": -6.33, "r²SCAN": -6.56, "PBEsol": -6.09}, "principal_values_in_HSE06_MHz": [-45.7, -27.1, -26.6], "axis_of_b_in_HSE06": "0.51 -0.49 0.71", "quadrupole_coupling_eQVzz/h_MHz": {"HSE06": 4.03, "DD-PBE0": 4.04, "r²SCAN": 3.88, "PBEsol": 3.79}, "η_in_HSE06": 0.35}, {"nucleus": "¹⁷O", "count": 1, "place_Å": "-1.13 0.00 4.17", "from_the_nearest_atom_with_the_most_spin_Å": 1.78, "neighbours": "4 Al at 1.78 to 1.99 Å", "spin_on_each_atom": {"HSE06": 0.021, "DD-PBE0": 0.021, "r²SCAN": 0.021, "PBEsol": 0.022}, "spin_in_its_sphere_in_HSE06": {"s": 0.002, "p": 0.015}, "isotropic_a_MHz": {"HSE06": -20.6, "DD-PBE0": -20.6, "r²SCAN": -20.8, "PBEsol": -20.5}, "core's_part_of_a_in_HSE06_MHz": 2.41, "axial_b_MHz": {"HSE06": -3.64, "DD-PBE0": -3.63, "r²SCAN": -3.67, "PBEsol": -3.54}, "principal_values_in_HSE06_MHz": [-27.9, -17.0, -16.8], "axis_of_b_in_HSE06": "-0.32 0.00 0.95", "quadrupole_coupling_eQVzz/h_MHz": {"HSE06": -1.07, "DD-PBE0": -1.06, "r²SCAN": -0.99, "PBEsol": -1.01}, "η_in_HSE06": 0.21}, {"nucleus": "¹⁷O", "count": 2, "place_Å": "-2.63 -1.44 2.38", "from_the_nearest_atom_with_the_most_spin_Å": 3.19, "neighbours": "3 Al at 1.76 to 1.88 Å", "spin_on_each_atom": {"HSE06": 0.029, "DD-PBE0": 0.029, "r²SCAN": 0.029, "PBEsol": 0.03}, "spin_in_its_sphere_in_HSE06": {"s": 0.002, "p": 0.011}, "isotropic_a_MHz": {"HSE06": -12.5, "DD-PBE0": -12.6, "r²SCAN": -13.9, "PBEsol": -12.8}, "core's_part_of_a_in_HSE06_MHz": 1.64, "axial_b_MHz": {"HSE06": -2.41, "DD-PBE0": -2.42, "r²SCAN": -2.84, "PBEsol": -2.44}, "principal_values_in_HSE06_MHz": [-17.3, -10.2, -10.0], "axis_of_b_in_HSE06": "0.88 0.39 -0.27", "quadrupole_coupling_eQVzz/h_MHz": {"HSE06": 2.79, "DD-PBE0": 2.8, "r²SCAN": 2.63, "PBEsol": 2.57}, "η_in_HSE06": 0.16}, {"nucleus": "¹⁷O", "count": 2, "place_Å": "-0.20 -2.90 1.15", "from_the_nearest_atom_with_the_most_spin_Å": 3.43, "neighbours": "3 Al at 1.76 to 1.89 Å", "spin_on_each_atom": {"HSE06": 0.018, "DD-PBE0": 0.018, "r²SCAN": 0.019, "PBEsol": 0.019}, "spin_in_its_sphere_in_HSE06": {"s": 0.001, "p": 0.009}, "isotropic_a_MHz": {"HSE06": -11.0, "DD-PBE0": -11.0, "r²SCAN": -11.8, "PBEsol": -11.3}, "core's_part_of_a_in_HSE06_MHz": 1.32, "axial_b_MHz": {"HSE06": -2.04, "DD-PBE0": -2.06, "r²SCAN": -2.34, "PBEsol": -1.98}, "principal_values_in_HSE06_MHz": [-15.1, -8.98, -8.92], "axis_of_b_in_HSE06": "-0.13 0.98 0.13", "quadrupole_coupling_eQVzz/h_MHz": {"HSE06": 3.56, "DD-PBE0": 3.57, "r²SCAN": 3.42, "PBEsol": 3.33}, "η_in_HSE06": 0.1}, {"nucleus": "²⁷Al", "count": 2, "place_Å": "0.14 -1.56 -0.12", "from_the_nearest_atom_with_the_most_spin_Å": 3.43, "neighbours": "4 O at 1.87 to 1.95 Å and 1 N at 1.89 Å", "spin_on_each_atom": {"HSE06": 0.09, "DD-PBE0": 0.09, "r²SCAN": 0.086, "PBEsol": 0.089}, "spin_in_its_sphere_in_HSE06": {"s": 0.001, "p": 0.006, "d": 0.005}, "isotropic_a_MHz": {"HSE06": 5.16, "DD-PBE0": 3.16, "r²SCAN": 7.13, "PBEsol": 13.7}, "axial_b_MHz": {"HSE06": 3.87, "DD-PBE0": 3.8, "r²SCAN": 3.72, "PBEsol": 4.03}, "principal_values_in_HSE06_MHz": [12.9, 1.35, 1.23], "axis_of_b_in_HSE06": "-0.20 0.48 0.85", "quadrupole_coupling_eQVzz/h_MHz": {"HSE06": -13.0, "DD-PBE0": -13.2, "r²SCAN": -12.4, "PBEsol": -12.4}, "η_in_HSE06": 0.89}, {"nucleus": "¹⁷O", "count": 2, "place_Å": "1.93 -1.47 0.42", "from_the_nearest_atom_with_the_most_spin_Å": 3.41, "neighbours": "3 Al at 1.75 to 1.87 Å", "spin_on_each_atom": {"HSE06": 0.018, "DD-PBE0": 0.018, "r²SCAN": 0.018, "PBEsol": 0.019}, "spin_in_its_sphere_in_HSE06": {"s": 0.001, "p": 0.008}, "isotropic_a_MHz": {"HSE06": -8.45, "DD-PBE0": -8.52, "r²SCAN": -9.15, "PBEsol": -8.26}, "core's_part_of_a_in_HSE06_MHz": 1.29, "axial_b_MHz": {"HSE06": -1.98, "DD-PBE0": -2.0, "r²SCAN": -2.28, "PBEsol": -1.94}, "principal_values_in_HSE06_MHz": [-12.4, -6.49, -6.44], "axis_of_b_in_HSE06": "0.68 -0.44 -0.59", "quadrupole_coupling_eQVzz/h_MHz": {"HSE06": 3.99, "DD-PBE0": 4.0, "r²SCAN": 3.85, "PBEsol": 3.75}, "η_in_HSE06": 0.24}], "agreement_between_methods": {"about": "Each is against HSE06. The overlap is 1 − Σ|s − s′|/Σ(|s| + |s′|) over all atoms, and is 1 where their spins are the same. The counts and the mean are over the shells above that have a principal value of 5 MHz or more in HSE06, and the mean is of the changes' sizes, in the principal value whose axis lies nearest to that of HSE06's largest.", "DD-PBE0": {"overlap_of_the_atoms'_spins": 1.0, "shells_with_the_same_sign_of_a": "8 of 8", "same_strongest_shell": true, "mean_change_in_the_largest_principal_value_percent": 3}, "r²SCAN": {"overlap_of_the_atoms'_spins": 0.99, "shells_with_the_same_sign_of_a": "8 of 8", "same_strongest_shell": true, "mean_change_in_the_largest_principal_value_percent": 8}, "PBEsol": {"overlap_of_the_atoms'_spins": 0.97, "shells_with_the_same_sign_of_a": "8 of 8", "same_strongest_shell": true, "mean_change_in_the_largest_principal_value_percent": 10}}, "host_crystal": {"space_group": "C2/m", "primitive_cell_Å": ["0.0000 2.9100 0.0000", "-1.3533 0.0000 5.4554", "5.9045 -1.4550 -0.0128"], "supercell_matrix": [[4, -1, 0], [1, -1, -2], [3, 2, 1]], "nearest_image_Å": 12.9}, "run_times": ["a rough start in PBEsol or PBEsol+U, an HSE06 relaxation, and the couplings in HSE06 and then in the three other methods, in VASP (189 atoms): 4,766 s on 16 vCPUs (AMD EPYC)."]}